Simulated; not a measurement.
{"material": "amorphous P₀.₈La₀.₂O₂.₃ on monolayer MoS₂", "family": "amorphous insulators on monolayer channels", "design": {"channel": "MoS2", "host": "P", "guest": "La", "share": 0.2, "nitrogen": 0}, "what": "one periodic stack of amorphous P₀.₈La₀.₂O₂.₃ and monolayer MoS₂, with two interfaces", "formula": "La7Mo12H8O87P29S24", "method": "A stack is periodic, with one perfect trigonal prismatic sheet of 12 formula units between the two faces of a film of the insulator. The film was melted and quenched alone by the learned potential PET-MAD, with every mass set to 25 u, and four hydrogens on each face, which extra anions balance (two H₂O in an oxide). Restraints kept it within 21 Å, the anions apart, and each hydrogen on an anion near its face. That potential, with D3's dispersion, laid the sheet on the film and set the stack's height. Then r²SCAN+rVV10 relaxed its atoms for up to about eight steps at Γ, and r²SCAN at one other k-point lined up the sheet and the film's middle by the potentials at their atoms. The insulator's edges are medians over 6 cells of the glass alone, which PET-MAD quenched and r²SCAN relaxed. They are from PBE0 with 1/ε∞ of exact exchange, in one snapshot of PET-MAD's zero-point and 300 K vibrations. The sheet is cut from the 2H crystal, as r²SCAN+rVV10 relaxes that. Its edges are the free sheet's in HSE06, each moved as spin–orbit coupling moves r²SCAN's. The code is our DFT code, but for the crystal, the spin–orbit shifts and the glass's ε∞, which are VASP's.", "check_against_measurements": {"summary": "This method failed its check, against 20 barriers for holes by photoemission on MoS₂ and WS₂ of one or more layers. A change of insulator was 1.31 eV off (root mean square), where 0.5 was allowed and predicting no change gives 1.28. The values were 1.0 eV off, and the worst, one each of TiO₂ and ZnO, 2.5 eV. Three changes of channel on silica were 0.95 eV off, against 0.57. Six conduction edges by internal photoemission were from 0.4 eV too low to 1.4 eV too high. These figures are from before hydrogen was tethered to the anions in the melt. The channel's gap, which the barrier for electrons subtracts, is unchecked, as are the density, the permittivity and the bonds.", "properties": {}}, "caveats": ["The barriers rest on the dipoles of the film's faces, which the potential and the assumed amount of hydrogen set, and the standard errors leave that out. The potential feels no long-range field, and nothing keeps a film unpolarised. So a stack's barriers are for the film's middle, between faces whose own can differ by 2 eV. An insulator that is grown on a sheet may meet it quite differently, and its screening of the sheet's gap isn't included.", "A stack has a gap if r²SCAN gives it over 0.3 eV at its one k-point. The others are averaged in, and the mean is unsound if they are the majority.", "By our own rule, a cell is partly crystallised if its cations' strongest Bragg peak is over half a perfect crystal's. Glassy ones have 0.15 to 0.4 of it, and some lie between.", "The hybrid's gaps of these glasses can miss those of real films by about 2 eV either way. Silica's is 9.9 eV against a measured 8.9 (Afanas'ev and Stesmans, 2000).", "The quick quench leaves defects in some films, such as molecules of water, or silicon with under four anions."], "this_stack": {"electron_barrier_ev": 1.578, "hole_barrier_ev": 5.361, "r2scan_gap_at_one_k_point_ev": 2.107}, "mean_of_all_stacks": {"electron_barrier_ev": 3.267, "hole_barrier_ev": 3.674, "percent_with_a_gap": 68.75}, "partly_crystallised": false, "strongest_bragg_peak_of_the_cations": 0.213, "closest_pair_across_without_hydrogen": {"atoms": "S–O", "angstrom": 2.88}, "hydrogens_on_no_anion": 0, "oxygens_with_two_or_more_hydrogens": 2, "quench_ps": 15.0, "structure_from_learned_potential": {"lattice_angstrom": [[11.0, 0.0, 0.0], [-5.5, 9.526, 0.0], [0.0, 0.0, 26.143]], "sites_fractional": [["Mo", 0.158, 0.6701, 0.0592], ["S", 0.8221, 0.3355, 0.0002], ["S", 0.8244, 0.3363, 0.1186], ["Mo", 0.3244, 0.0036, 0.0593], ["S", 0.991, 0.6693, 0.9996], ["S", 0.9913, 0.6707, 0.1186], ["Mo", 0.1586, 0.1708, 0.0582], ["S", 0.8242, 0.8363, 0.9991], ["S", 0.8236, 0.8358, 0.1177], ["Mo", 0.3242, 0.5036, 0.0591], ["S", 0.9908, 0.1716, 0.999], ["S", 0.9932, 0.1717, 0.1166], ["Mo", 0.4916, 0.8369, 0.0591], ["S", 0.1584, 0.5044, 0.9995], ["S", 0.1575, 0.5037, 0.1186], ["Mo", 0.4904, 0.3363, 0.059], ["S", 0.1585, 0.0034, 0.9997], ["S", 0.1572, 0.0041, 0.1182], ["Mo", 0.6569, 0.6691, 0.0585], ["S", 0.3253, 0.3384, 0.9992], ["S", 0.3237, 0.3369, 0.1184], ["Mo", 0.8246, 0.0035, 0.0585], ["S", 0.4898, 0.6694, 0.9997], ["S", 0.4913, 0.67, 0.1184], ["Mo", 0.657, 0.1696, 0.0597], ["S", 0.3248, 0.8373, 0.9999], ["S", 0.325, 0.8376, 0.1187], ["Mo", 0.8241, 0.5026, 0.0594], ["S", 0.4906, 0.1694, 0.9998], ["S", 0.49, 0.1704, 0.119], ["Mo", 0.991, 0.8364, 0.0587], ["S", 0.6575, 0.5023, 0.9995], ["S", 0.6572, 0.5033, 0.1186], ["Mo", 0.991, 0.3376, 0.0587], ["S", 0.6575, 0.0043, 0.9998], ["S", 0.6592, 0.0036, 0.1188], ["O", 0.4776, 0.0453, 0.75], ["O", 0.3396, 0.4896, 0.5258], ["O", 0.7515, 0.6755, 0.7015], ["O", 0.4805, 0.6896, 0.4678], ["O", 0.1397, 0.5833, 0.3242], ["O", 0.935, 0.1099, 0.2947], ["O", 0.0178, 0.2682, 0.6443], ["La", 0.6842, 0.4139, 0.545], ["P", 0.4328, 0.2141, 0.8432], ["O", 0.5986, 0.6808, 0.6291], ["O", 0.1342, 0.8236, 0.5127], ["O", 0.3574, 0.2068, 0.4038], ["O", 0.9495, 0.6123, 0.712], ["O", 0.9053, 0.4836, 0.2229], ["P", 0.6696, 0.1247, 0.5984], ["O", 0.0226, 0.2352, 0.8227], ["P", 0.9572, 0.3046, 0.7839], ["P", 0.0682, 0.6779, 0.6639], ["O", 0.6408, 0.0549, 0.6486], ["O", 0.4939, 0.515, 0.6907], ["O", 0.0858, 0.7652, 0.2878], ["P", 0.9149, 0.7348, 0.7036], ["O", 0.865, 0.3406, 0.3074], ["O", 0.5652, 0.8891, 0.4029], ["P", 0.9925, 0.4652, 0.4561], ["O", 0.9616, 0.9682, 0.3839], ["O", 0.2828, 0.0746, 0.5591], ["O", 0.0466, 0.3299, 0.7355], ["O", 0.9809, 0.7645, 0.6476], ["P", 0.8721, 0.074, 0.239], ["P", 0.4214, 0.9718, 0.8026], ["P", 0.1343, 0.0215, 0.8715], ["O", 0.2043, 0.7843, 0.6854], ["P", 0.7715, 0.0625, 0.5057], ["P", 0.9342, 0.7134, 0.308], ["P", 0.302, 0.2312, 0.5531], ["O", 0.069, 0.6248, 0.8753], ["O", 0.4435, 0.1572, 0.3062], ["O", 0.5589, 0.416, 0.3399], ["P", 0.0121, 0.8738, 0.4011], ["O", 0.0897, 0.8784, 0.8869], ["P", 0.9899, 0.7164, 0.4897], ["P", 0.4686, 0.4827, 0.3123], ["O", 0.4949, 0.8905, 0.8143], ["O", 0.9221, 0.1399, 0.5144], ["O", 0.8214, 0.5036, 0.8433], ["P", 0.0258, 0.2022, 0.6933], ["O", 0.0988, 0.4524, 0.4259], ["O", 0.0251, 0.0741, 0.8907], ["O", 0.3239, 0.5655, 0.6372], ["O", 0.3204, 0.8808, 0.5779], ["O", 0.1506, 0.1828, 0.7019], ["O", 0.2862, 0.1408, 0.8811], ["O", 0.8413, 0.3785, 0.4286], ["O", 0.723, 0.9496, 0.247], ["O", 0.8418, 0.5531, 0.3063], ["P", 0.5274, 0.3074, 0.2937], ["O", 0.8631, 0.1713, 0.3944], ["O", 0.5406, 0.3412, 0.8687], ["O", 0.7104, 0.912, 0.482], ["O", 0.7783, 0.2735, 0.5887], ["O", 0.9126, 0.3626, 0.8944], ["O", 0.8268, 0.9788, 0.8191], ["O", 0.2354, 0.6647, 0.5268], ["P", 0.2763, 0.8128, 0.5205], ["O", 0.5429, 0.302, 0.473], ["La", 0.0722, 0.3366, 0.3366], ["O", 0.3587, 0.059, 0.649], ["P", 0.6097, 0.8088, 0.4376], ["O", 0.1634, 0.9183, 0.4035], ["La", 0.7396, 0.8858, 0.3296], ["O", 0.1248, 0.3883, 0.2445], ["P", 0.3711, 0.0356, 0.5946], ["O", 0.8037, 0.2148, 0.7789], ["O", 0.263, 0.9056, 0.8012], ["O", 0.376, 0.2158, 0.7911], ["O", 0.434, 0.4475, 0.4438], ["La", 0.2418, 0.0332, 0.7294], ["O", 0.4752, 0.095, 0.8458], ["O", 0.18, 0.2311, 0.5761], ["O", 0.712, 0.1427, 0.4721], ["O", 0.9631, 0.0181, 0.2104], ["O", 0.9392, 0.7316, 0.3678], ["O", 0.0061, 0.4522, 0.8059], ["P", 0.4126, 0.2935, 0.4504], ["O", 0.0908, 0.0437, 0.8129], ["P", 0.9437, 0.4802, 0.8606], ["O", 0.6867, 0.7495, 0.4103], ["O", 0.3268, 0.8442, 0.3213], ["O", 0.8839, 0.6382, 0.529], ["O", 0.5285, 0.1235, 0.5761], ["O", 0.4532, 0.3796, 0.2631], ["O", 0.2894, 0.2275, 0.4924], ["La", 0.6575, 0.9819, 0.7395], ["La", 0.1262, 0.423, 0.576], ["P", 0.4561, 0.634, 0.6659], ["O", 0.9648, 0.4271, 0.5113], ["O", 0.6036, 0.5781, 0.5152], ["O", 0.6229, 0.8337, 0.9024], ["P", 0.4668, 0.5498, 0.4933], ["O", 0.5607, 0.6351, 0.303], ["O", 0.8862, 0.1975, 0.2105], ["O", 0.946, 0.8059, 0.4562], ["O", 0.8891, 0.0745, 0.7094], ["P", 0.2058, 0.7195, 0.297], ["O", 0.6792, 0.0235, 0.5562], ["O", 0.8767, 0.7944, 0.283], ["O", 0.4467, 0.3279, 0.5725], ["O", 0.4915, 0.7479, 0.7032], ["P", 0.8328, 0.4248, 0.271], ["P", 0.9721, 0.0777, 0.8337], ["La", 0.404, 0.009, 0.3892], ["O", 0.9789, 0.8543, 0.7388], ["O", 0.3779, 0.9089, 0.4818], ["O", 0.046, 0.571, 0.6255], ["O", 0.6628, 0.3437, 0.263], ["P", 0.6366, 0.5803, 0.6601], ["O", 0.0155, 0.6229, 0.4502], ["O", 0.2414, 0.696, 0.2408], ["O", 0.6826, 0.4945, 0.6324], ["P", 0.7648, 0.2144, 0.4155], ["O", 0.3279, 0.431, 0.3355], ["O", 0.6382, 0.1854, 0.386], ["H", 0.9503, 0.9329, 0.2262], ["H", 0.1555, 0.4818, 0.232], ["H", 0.0353, 0.3245, 0.2255], ["H", 0.2872, 0.7771, 0.2185], ["H", 0.7238, 0.4356, 0.8543], ["H", 0.5438, 0.8309, 0.8852], ["H", 0.6958, 0.8769, 0.8771], ["H", 0.0663, 0.7125, 0.8723]]}, "structure_after_r2scan": {"lattice_angstrom": [[11.0, 0.0, 0.0], [-5.5, 9.526, 0.0], [0.0, 0.0, 26.143]], "sites_fractional": [["Mo", 0.1389, 0.675, 0.0582], ["S", 0.8033, 0.3413, 0.9985], ["S", 0.8053, 0.341, 0.1178], ["Mo", 0.3061, 0.0083, 0.0581], ["S", 0.9721, 0.6738, 0.9983], ["S", 0.9722, 0.6757, 0.1178], ["Mo", 0.1397, 0.176, 0.0569], ["S", 0.8055, 0.8408, 0.9976], ["S", 0.8048, 0.8411, 0.1168], ["Mo", 0.3054, 0.5083, 0.0581], ["S", 0.9721, 0.1767, 0.9972], ["S", 0.974, 0.1766, 0.1152], ["Mo", 0.473, 0.8415, 0.058], ["S", 0.1393, 0.5094, 0.9981], ["S", 0.1379, 0.5075, 0.1178], ["Mo", 0.4725, 0.3417, 0.0579], ["S", 0.1399, 0.0087, 0.9983], ["S", 0.139, 0.0091, 0.1171], ["Mo", 0.6385, 0.6744, 0.0575], ["S", 0.3071, 0.3433, 0.9977], ["S", 0.3051, 0.3411, 0.1175], ["Mo", 0.8059, 0.0084, 0.0571], ["S", 0.4711, 0.6741, 0.9984], ["S", 0.4725, 0.6745, 0.1178], ["Mo", 0.6389, 0.1746, 0.0583], ["S", 0.3059, 0.8414, 0.9984], ["S", 0.3063, 0.8414, 0.1181], ["Mo", 0.8052, 0.5079, 0.0583], ["S", 0.4726, 0.1747, 0.9984], ["S", 0.4723, 0.1752, 0.1179], ["Mo", 0.9721, 0.8414, 0.0575], ["S", 0.6391, 0.5078, 0.998], ["S", 0.6386, 0.5084, 0.1178], ["Mo", 0.9715, 0.3424, 0.0573], ["S", 0.6385, 0.0086, 0.998], ["S", 0.6405, 0.0082, 0.1177], ["O", 0.4804, 0.0408, 0.7511], ["O", 0.3515, 0.4931, 0.529], ["O", 0.757, 0.6875, 0.6988], ["O", 0.4975, 0.6972, 0.4729], ["O", 0.1501, 0.586, 0.3241], ["O", 0.9344, 0.1115, 0.2958], ["O", 0.0206, 0.2621, 0.6432], ["La", 0.7014, 0.4192, 0.5483], ["P", 0.4344, 0.2102, 0.8448], ["O", 0.5934, 0.6772, 0.6279], ["O", 0.1421, 0.8261, 0.5115], ["O", 0.3784, 0.2156, 0.4064], ["O", 0.9431, 0.6072, 0.7092], ["O", 0.9148, 0.4848, 0.2255], ["P", 0.6737, 0.1168, 0.5991], ["O", 0.025, 0.2275, 0.822], ["P", 0.959, 0.2967, 0.7838], ["P", 0.0637, 0.6674, 0.6612], ["O", 0.6432, 0.0439, 0.6486], ["O", 0.4986, 0.5156, 0.6914], ["O", 0.0924, 0.763, 0.2852], ["P", 0.9187, 0.7362, 0.7014], ["O", 0.8714, 0.3483, 0.3122], ["O", 0.5729, 0.8895, 0.4051], ["P", 0.9942, 0.4671, 0.4571], ["O", 0.964, 0.9705, 0.3835], ["O", 0.2908, 0.0723, 0.5601], ["O", 0.0462, 0.3207, 0.7345], ["O", 0.9856, 0.7645, 0.6456], ["P", 0.871, 0.0793, 0.24], ["P", 0.4235, 0.9682, 0.8039], ["P", 0.1365, 0.0145, 0.8731], ["O", 0.2019, 0.7664, 0.6828], ["P", 0.7837, 0.0665, 0.5061], ["P", 0.9439, 0.7183, 0.3067], ["P", 0.3146, 0.2311, 0.555], ["O", 0.0764, 0.6191, 0.8724], ["O", 0.45, 0.1569, 0.3081], ["O", 0.5667, 0.4168, 0.341], ["P", 0.0204, 0.8807, 0.4004], ["O", 0.0939, 0.872, 0.8881], ["P", 0.9958, 0.7211, 0.4893], ["P", 0.4748, 0.4814, 0.3134], ["O", 0.4952, 0.8854, 0.8151], ["O", 0.934, 0.1491, 0.5161], ["O", 0.8266, 0.4975, 0.8424], ["P", 0.0258, 0.1952, 0.6926], ["O", 0.1025, 0.4537, 0.4287], ["O", 0.0251, 0.0662, 0.8909], ["O", 0.3186, 0.5553, 0.6388], ["O", 0.3228, 0.8736, 0.5775], ["O", 0.1503, 0.1752, 0.7011], ["O", 0.2878, 0.1354, 0.8819], ["O", 0.8447, 0.3802, 0.4288], ["O", 0.7242, 0.9502, 0.248], ["O", 0.8459, 0.5587, 0.3064], ["P", 0.5343, 0.3067, 0.2952], ["O", 0.8732, 0.1761, 0.396], ["O", 0.5422, 0.3375, 0.8698], ["O", 0.7323, 0.9197, 0.4804], ["O", 0.781, 0.2669, 0.5909], ["O", 0.9171, 0.3552, 0.8929], ["O", 0.8297, 0.9724, 0.818], ["O", 0.2339, 0.6588, 0.5255], ["P", 0.28, 0.8086, 0.5198], ["O", 0.5607, 0.3107, 0.4766], ["La", 0.0788, 0.3391, 0.3356], ["O", 0.3613, 0.0468, 0.6498], ["P", 0.6216, 0.8109, 0.4389], ["O", 0.1733, 0.9337, 0.4049], ["La", 0.7427, 0.8839, 0.3282], ["O", 0.1259, 0.3869, 0.2437], ["P", 0.3754, 0.0279, 0.5953], ["O", 0.8053, 0.2071, 0.7786], ["O", 0.2653, 0.9029, 0.802], ["O", 0.3782, 0.2117, 0.7925], ["O", 0.4494, 0.4541, 0.4473], ["La", 0.2466, 0.0325, 0.7308], ["O", 0.4778, 0.0915, 0.8465], ["O", 0.1922, 0.2315, 0.5774], ["O", 0.7207, 0.144, 0.4731], ["O", 0.9655, 0.032, 0.2095], ["O", 0.9568, 0.7401, 0.3667], ["O", 0.0098, 0.4454, 0.8045], ["P", 0.4307, 0.3009, 0.4532], ["O", 0.0932, 0.0359, 0.8137], ["P", 0.9489, 0.4743, 0.8599], ["O", 0.6915, 0.7458, 0.4106], ["O", 0.3308, 0.8464, 0.3215], ["O", 0.8917, 0.647, 0.5296], ["O", 0.5324, 0.1138, 0.5765], ["O", 0.4585, 0.3772, 0.2646], ["O", 0.3057, 0.2324, 0.4944], ["La", 0.659, 0.9748, 0.7412], ["La", 0.1261, 0.4139, 0.5747], ["P", 0.4523, 0.629, 0.6664], ["O", 0.9616, 0.4298, 0.5126], ["O", 0.6158, 0.5811, 0.5199], ["O", 0.6208, 0.812, 0.8999], ["P", 0.4804, 0.5545, 0.4973], ["O", 0.5659, 0.6336, 0.3037], ["O", 0.8782, 0.2031, 0.2147], ["O", 0.9532, 0.8104, 0.4553], ["O", 0.8883, 0.0668, 0.7075], ["P", 0.2141, 0.7204, 0.2956], ["O", 0.6888, 0.0203, 0.5561], ["O", 0.8878, 0.8019, 0.2828], ["O", 0.4588, 0.3244, 0.5754], ["O", 0.4891, 0.7437, 0.7033], ["P", 0.8397, 0.4278, 0.2732], ["P", 0.9743, 0.07, 0.8338], ["La", 0.41, 0.0082, 0.389], ["O", 0.9867, 0.8538, 0.7372], ["O", 0.3846, 0.9048, 0.4819], ["O", 0.0332, 0.5584, 0.6224], ["O", 0.6699, 0.3424, 0.265], ["P", 0.6388, 0.584, 0.6595], ["O", 0.0175, 0.6244, 0.4502], ["O", 0.255, 0.6974, 0.2407], ["O", 0.6887, 0.499, 0.6337], ["P", 0.7723, 0.2163, 0.4162], ["O", 0.3347, 0.4294, 0.3373], ["O", 0.6437, 0.1837, 0.3874], ["H", 0.9539, 0.9438, 0.222], ["H", 0.1687, 0.4777, 0.2271], ["H", 0.0346, 0.3265, 0.2249], ["H", 0.2915, 0.773, 0.2155], ["H", 0.7305, 0.432, 0.8551], ["H", 0.5458, 0.8175, 0.8828], ["H", 0.6991, 0.8636, 0.8771], ["H", 0.0713, 0.7056, 0.875]]}, "definitions": "The barrier for holes is the channel's valence edge less the insulator's, and that for electrons is the insulator's conduction edge less the channel's. By our own rule, the glass's valence edge passes over one filled level for every 20 anions, which in oxides usually puts it 0.2 to 0.7 eV under the highest, and with nitrogen can put it further. Its conduction edge passes over up to as many empty levels that are spread over fewer than ten atoms.", "run_times": ["r²SCAN and HSE06 on the channel in our DFT code, 2 runs (3 to 12 atoms): 8 to 30 s each on 16 vCPUs (AMD EPYC, Intel Xeon).", "melt, quench and vibrations of the glass with PET-MAD, 6 runs (99 atoms): 812 to 2,364 s each on 4 vCPUs (AMD EPYC, Intel Xeon).", "r²SCAN relaxation of the glass in our DFT code, 6 runs (99 atoms): 220 to 445 s each on 16 vCPUs (AMD EPYC).", "levels of the glass in our DFT code, once with HSE06 and twice with dielectric-dependent PBE0, 6 runs (99 atoms): 234 to 857 s each on 16 vCPUs (AMD EPYC, Intel Xeon).", "melt and quench of the film with PET-MAD, 16 runs (131 atoms): 2,027 to 2,880 s each on 4 vCPUs (AMD EPYC).", "relaxation of the sheet on the film with PET-MAD and D3, 16 runs (167 atoms): 329 to 934 s each on 4 vCPUs (AMD EPYC).", "r²SCAN+rVV10 relaxation of the stack in our DFT code, 16 runs (167 atoms): 73 to 300 s each on 16 vCPUs (AMD EPYC, Intel Xeon)."]}